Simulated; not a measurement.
{"formula": "BaRh2B2", "space_group": "I4/mmm", "property": "optical response and colour of a metal", "method": {"name": "r²SCAN", "program": "dft", "known_error": "In our tests on 21 metals, its reflectance near 633 nm missed the measured one by 4 percentage points in the median, but by 19 to 28 in copper, TiN and AuAl₂, and in an earlier test by 38 in VN."}, "notes": ["The spectrum is that of independent particles, without local fields or spin–orbit coupling. The free electrons' damping isn't calculated, but taken as 0.1 eV. The transitions between bands are smeared by 0.1 eV, and their lifetimes, which would smooth peaks and dips, are left out.", "A reflectance is a flat surface's at normal incidence, and the colour is that of its mirror reflection in daylight. They and ε are means over polarisations. The film is free-standing and has that mean ε, and the sunlight is AM1.5G. The sphere is far smaller than the wavelength, and a value for a range is a mean over photon energy.", "The lowest plasmon is taken as the first energy at which ε₁ rises through zero with an ε₂ under 2, or under 5 if that zero is sharp. The strongest peak of energy loss can lie far higher. Over 8 eV ε₁ often grazes zero, so the plasmon can be many eV wide, and another zero could have counted. Its energy hasn't been tested against measurement."], "caution": "The crystal's structure or ground state is in some doubt; see the notes after the results.", "values": {"unscreened_plasma_energy_of_free_electrons_eV": 3.16, "least_unscreened_plasma_energy_over_polarisations_eV": 2.38, "polarisation_of_plasmon_and_onset": "across c", "lowest_plasmon_eV": 12.09, "interband_onset_eV": null, "reflectance_percent": {"450 nm": 35, "550 nm": 38, "633 nm": 37, "650 nm": 37}, "permittivity_at_633_nm": {"ε1": 5.1, "ε2": 10}, "interband_ε2": {"0.5 eV": 28, "0.75 eV": 14, "1 eV": 12, "1.25 eV": 11, "1.5 eV": 10, "2 eV": 10, "3 eV": 9.4, "5 eV": 7.0}, "colour_CIELAB": {"L*": 68, "a*": -3, "b*": 2, "C*": 4}, "sunlight_absorbed_by_an_opaque_piece_percent": 58, "daylight_through_a_10_nm_film_percent": 39, "width_of_hyperbolic_range_eV": 0.0, "absorption_of_a_small_sphere_in_water_um2_per_um3": {"400 to 700 nm": 16, "700 to 1350 nm": 8.3}, "mean_interband_ε2_from_800_to_2500_nm": 13}, "structure": {"cell": {"a": 3.908, "c": 11.454}, "sites": [["Ba", "2a", 0, 0, 0], ["Rh", "4d", 0, 0.5, 0.25], ["B", "4e", 0, 0, 0.3172]], "relaxed_in": "r²SCAN", "starting_structure": "a measured one from the Crystallography Open Database"}, "ground_state": {"method": "r²SCAN", "program": "dft", "energy_above_hull_meV_per_atom": 0, "magnetic_order": "none"}, "notes_on_the_results": {"notes": ["The free electrons' plasma energy is 3.16 eV (3.5 across c and 2.4 along c). The plasmon is given for light polarised across c, where the crystal conducts best. That polarisation's ε₁ first rises through zero at 1.28 eV, but with an ε₂ of 14 that is too damped to count as a plasmon. The lowest zero that is sharp, or has little loss, is the plasmon at 12.09 eV.", "For light polarised across c, the ε₂ of the transitions between bands is already over 1 at 0.3 eV, the lowest energy that is looked at, so no onset is given. A clear window, in which it stays under 1 just above the plasmon, is looked for only where the plasmon lies under 5 eV.", "At 633 nm, by axis, ε is 4.3 + 12i across c and 6.7 + 6.6i along c. Depending on the polarisation, it reflects 40% across c and 29% along c, a contrast of 11 points.", "The absorption of a small sphere of it in water has no strong, clear peak between 0.5 and 5 eV, but rises to 48 μm² per μm³ by 5 eV. The sphere's plasmon needs ε₁ near −3.5 and a small ε₂.", "From 0.76 eV to 1.28 eV, ε₁ is negative for one polarisation and positive for another, and that is the widest of several such stretches. But to count as hyperbolic it has to be larger in size than ε₂ in both, and no such range is 0.05 eV wide. Within that stretch it comes nearest at 0.91 eV, where ε is −7.3 + 18i across c and 2.8 + 6.6i along c.", "The remaining notes are on the crystal's structure and ground state.", "Learned potentials relaxed some other structures of this formula and put them higher, and DFT didn't calculate them, so one may still be lower."]}, "run_times": {"this_property": ["r²SCAN single point with independent-particle optics (5 atoms, 800 k-points, 42 empty bands): 3.2 min on 4 vCPUs (AMD EPYC)."]}}